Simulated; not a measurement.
{"formula": "TiRh3", "space_group": "Pm-3m", "property": "relaxed structure and ground state", "method": {"name": "PBE0", "program": "dft", "in_general": "The crystal is relaxed with density functional theory in a plane-wave PAW code, using PBE0, a hybrid functional with a quarter of exact exchange, with spin. DFT starts from a learned potential's guess (PET-MAD or PET-OMat) where that lies near the starting structure, and from the starting structure too where the guess goes far. A few collinear magnetic orders are tried wherever a moment survives, and the relaxation keeps the starting symmetry unless such an order lowers it. All this is at 0 K, for perfectly ordered crystals, without zero-point energy, spin–orbit coupling, a Hubbard U or long-range dispersion forces. Here r²SCAN relaxes each crystal first and searches its magnetic orders. PBE0 then relaxes it again on a coarser k-mesh, and its energy is corrected to the usual mesh by the change that r²SCAN shows between the two. In HSE06, where we tested it, that leaves an error of about 2 meV per atom in an insulator, and up to 20 in a metal. Where both functionals give a crystal no moments and a gap of over 0.15 eV, and r²SCAN shows that the coarser mesh displaces its structure, that is corrected in the same way."}, "notes": ["PBE0 began from r²SCAN's result, and ran on a coarser k-mesh. Its energy is corrected to the usual mesh by the change that r²SCAN shows between the two, which in a metal leaves it uncertain by 5 to 20 meV per atom."], "values": {"volume_Å3_per_atom": 13.75, "density_g_per_cm3": 10.77, "band_gap_eV": 0.0, "magnetic_order": "none"}, "structure": {"cell": {"a": 3.803}, "sites": [["Ti", "1a", 0, 0, 0], ["Rh", "3c", 0, 0.5, 0.5]], "relaxed_in": "PBE0", "starting_structure": "a measured one from the Crystallography Open Database", "before_relaxation": {"space_group": "Pm-3m", "cell": {"a": 3.822}, "sites": [["Ti", "1a", 0, 0, 0], ["Rh", "3c", 0, 0.5, 0.5]]}}, "measured": ["Measured at an unlisted temperature: a = 3.822 Å (Transactions of the American Institute of Mining, Metallurgical and Petroleum Engineers 215, 976, 1959; COD 1537861). The relaxed volume is 1.5% smaller."], "notes_on_the_results": {"notes": ["Relaxed TiRh₃: space group Pm-3m, 4 atoms in the primitive cell, 13.75 Å³ per atom, 10.77 g/cm³", "Neighbours: Ti has 12 Rh at 2.69 Å [cuboctahedron]. Rh has 4 Ti at 2.69 Å and 8 Rh at 2.69 Å [cuboctahedron]. The shortest Ti–Ti distance is 3.80 Å.", "Formation energy: −0.812 eV per atom, from ω-Ti (space group P6/mmm; PBE0 puts this form 12 meV per atom lower than hcp Ti) and fcc Rh (space group Fm-3m).", "Magnetism: no moments. No lower state with moments came from a search in r²SCAN, or from a start with high spins in PBE0.", "r²SCAN had relaxed the crystal to 13.94 Å³ per atom.", "Band gap (PBE0): none, so it is a metal."]}, "run_times": {"this_calculation": ["r²SCAN single point, 19 runs: from 4 s (4 atoms, 256 k-points, spin-polarised) to 23 s (8 atoms, 432 k-points, spin-polarised, light settings) on 4 vCPUs, summing to 2.6 min.", "r²SCAN relaxation, 2 runs (4 atoms): 5 s (686 k-points, 5 steps) and 12 s (3,456 k-points, 4 steps) on 4 vCPUs (AMD EPYC).", "PBE0 single point, 3 runs (4 atoms, 500 k-points): from 34 s to 2.1 min (spin-polarised) on 16 vCPUs (Intel Xeon), summing to 4.6 min.", "PBE0 relaxation (4 atoms, 500 k-points, 4 steps): 1.7 min on 16 vCPUs (AMD EPYC).", "Together these used 1.9 vCPU-hours."]}}